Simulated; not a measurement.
{"material": "amorphous Hf₅₈La₂₃Si₁₄Al₅ oxide", "nominal_atomic_percent": {"Al": 1.75, "Hf": 20.28, "La": 8.04, "O": 65.03, "Si": 4.9}, "how_its_cells_were_made": "The learned potential PET-MAD-S 1.6 cooled 6 melts of about 102 atoms (starting temperature 4200 to 4500 K) at 91 to 99 K/ps, with its pressure corrected to DFT's, to 45% of their starting temperature, and then to 300 K in a few ps. VASP, in r²SCAN+rVV10 without spin, then relaxed each glass's atoms and volume at 0 K. Springs kept the hot anions from pairing. So fast a quench leaves more disorder than a real glass has, and the composition may really crystallise or unmix.", "cell": "Number 6 of 6. One cell's values scatter about the glass's.", "atoms_in_the_cell": {"Al": 2, "Hf": 20, "La": 8, "O": 65, "Si": 5}, "structure": {"method": "A learned potential's quench, last relaxed in r²SCAN+rVV10 by our DFT code.", "cubic_cell_side_angstrom": 10.964, "positions_angstrom": {"Al": [[0.9, 4.62, 7.01], [8.66, 10.78, 10.83]], "Hf": [[10.16, 4.01, 10.18], [9.22, 4.5, 3.43], [1.48, 9.62, 8.58], [3.47, 7.54, 0.4], [10.59, 0.97, 2.77], [10.41, 6.98, 8.18], [5.65, 8.48, 3.81], [7.86, 6.86, 5.5], [2.65, 3.7, 0.71], [2.37, 9.42, 3.07], [7.25, 2.55, 1.81], [9.78, 1.08, 7.62], [8.77, 8.54, 2.72], [4.13, 10.4, 6.68], [1.14, 1.07, 5.6], [6.59, 8.4, 0.15], [0.42, 8.97, 0.52], [7.21, 8.98, 7.92], [3.61, 10.87, 10.91], [1.56, 7.98, 5.78]], "La": [[1.44, 6.0, 3.02], [6.67, 5.2, 9.76], [7.81, 0.46, 4.78], [6.73, 1.4, 9.3], [4.67, 5.8, 6.23], [2.8, 2.28, 8.32], [4.02, 1.52, 3.68], [5.28, 5.19, 2.39]], "O": [[3.55, 3.36, 2.44], [4.11, 8.02, 2.62], [9.37, 9.52, 0.81], [6.81, 9.03, 2.21], [0.1, 8.22, 9.61], [6.25, 7.86, 6.5], [7.23, 4.21, 3.08], [7.71, 8.76, 4.54], [10.84, 4.92, 8.44], [5.66, 10.24, 7.88], [6.25, 1.45, 3.06], [5.54, 0.98, 5.74], [0.7, 0.3, 7.55], [0.81, 4.2, 0.49], [1.07, 2.93, 6.57], [9.36, 4.84, 1.33], [7.95, 7.1, 1.12], [10.08, 1.06, 5.47], [1.32, 1.53, 3.67], [5.39, 6.7, 0.39], [3.43, 10.81, 2.0], [4.5, 9.79, 4.72], [4.75, 5.89, 8.53], [0.29, 8.62, 7.22], [3.11, 1.15, 6.24], [7.18, 2.82, 5.8], [0.87, 8.07, 3.93], [0.26, 2.36, 9.36], [3.12, 10.95, 8.73], [0.8, 10.3, 2.06], [9.06, 2.36, 3.03], [10.56, 1.62, 0.87], [2.91, 6.65, 5.04], [1.88, 8.01, 1.59], [0.53, 10.74, 10.21], [2.58, 4.87, 7.63], [2.56, 6.63, 9.76], [1.87, 10.11, 4.98], [4.7, 3.54, 5.26], [8.28, 3.45, 10.07], [4.78, 9.21, 0.04], [8.97, 6.69, 3.72], [9.19, 0.7, 9.44], [2.17, 1.67, 10.95], [6.05, 3.77, 0.73], [8.28, 10.72, 7.14], [4.84, 1.3, 10.44], [8.9, 4.84, 5.48], [7.68, 1.02, 0.62], [2.9, 8.83, 7.17], [8.99, 2.96, 7.51], [5.28, 2.73, 7.76], [8.78, 7.57, 7.19], [0.51, 6.26, 6.45], [3.48, 4.07, 9.89], [10.44, 7.29, 1.47], [3.1, 5.64, 1.27], [6.08, 6.55, 4.32], [0.17, 4.37, 3.69], [9.36, 10.42, 3.29], [7.02, 7.53, 9.34], [9.44, 6.09, 10.1], [2.35, 9.16, 10.47], [7.15, 5.1, 7.18], [7.36, 9.93, 9.93]], "Si": [[9.32, 6.35, 0.74], [3.29, 5.44, 9.0], [5.59, 2.54, 6.17], [0.58, 1.34, 10.6], [8.1, 3.93, 6.57]]}}, "density": {"method": "The volume that VASP's r²SCAN+rVV10 gave after the learned potential's quench.", "known_error": "It was 4% from the measured density (root mean square) in 45 oxide glasses and dense films.", "g_per_cm3": 7.45}, "thermal_conductivity": {"method": "Calculated by the harmonic theory of Allen and Feldman, in r²SCAN+rVV10 without spin, by our plane-wave PAW DFT code. That relaxed the cell's atoms again at its volume, to 0.003 eV/Å, and found its force constants by perturbation theory, at 500 eV and Γ. They were interpolated to 4×4×4 wavevectors, with the long-ranged forces of the Born charges. A mode's diffusivity sums its couplings to the others by the heat flux, and we gave that sum's delta function a Gaussian's standard deviation of 1.1 meV, which is four spacings of the lower half of the modes. The modes have Bose–Einstein statistics, and the structure is frozen at every temperature. Anharmonicity, the long free paths of sound waves, any electrons' heat and a film's interfaces are left out.", "known_error": "It usually reads low, and it failed its check on films. For about 55 bulk oxide glasses at room temperature, it gave a median 0.8 of the measured value, and 0.65 to 1.1 for eight in ten. About a quarter of those were measured as diffusivities, which we multiplied by our own heat capacities. For 19 oxide and nitride films the median was 0.8 too, but that range was 0.5 to 1.6, and it predicted the changes between one laboratory's films no better than assuming none. In–Zn and In–Ga–Zn oxides read 0.45 to 0.75, and no oxide of Hf or Zr could be checked. Other temperatures are nearly unchecked, and the cold values can be much lower still, as Si₃N₄'s was at 100 K.", "at_300_k_w_per_m_k": 0.736, "along_x_y_and_z_at_300_k_w_per_m_k": [0.728, 0.719, 0.762], "by_temperature_w_per_m_k": {"100 K": 0.386, "150 K": 0.518, "200 K": 0.615, "250 K": 0.686, "300 K": 0.736, "400 K": 0.799, "500 K": 0.834, "600 K": 0.855}}, "dielectric_response": {"method": "Perturbation theory in r²SCAN+rVV10 by our DFT code, on a shifted 2×2×2 mesh, with the ions' part from the harmonic modes at Γ. One soft mode can dominate that part in a cell.", "known_error": "These weren't themselves checked against measurements. In 356 oxide cells both constants were a median 2% above those of a method in VASP, whose static constant erred by about 25% against measured oxides. That one was 1.6 to 1.8 times too high for five of nine films with much La or Zr, and only 0.4 to 0.6 of the four highest measured constants, those of Nb₂O₅, SrTa₂O₆, LaLuO₃ and a bismuth borate.", "electronic_dielectric_constant": 3.97, "static_dielectric_constant": 18.8, "mean_born_charges_e": {"Al": 3.03, "Hf": 4.84, "La": 4.22, "O": -2.35, "Si": 3.29}}, "run_times": ["r²SCAN+rVV10 relaxation, perturbation theory with a field and Allen–Feldman sums in our DFT code (100 atoms): 703 s on 16 vCPUs (AMD EPYC)."]}